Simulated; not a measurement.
{"formula": "Ba11Bi10", "space_group": "I4/mmm", "property": "magnetic ground state among collinear orders", "method": {"name": "r²SCAN+rVV10", "program": "dft", "known_error": "On metals with no moment on V to Ni or in an f shell in our tests, it told rightly whether a magnet has a net moment or is an antiferromagnet in 4 of 7, gave moments to 7 of 18 that have no magnetic order, and made weak magnets' moments several times too large. Its competing phases and elements may have used any of our builds. Put on one zero, their energies agreed within 0.13 meV per atom in nine of ten, but about one magnetic run in fifty ended in another state."}, "notes": ["The moments are spins alone, and a site's is that within a sphere whose radius is about 0.4 of its atom's shortest bond.", "A label such as Ba2 counts that element's sites, in the structure's order.", "The values with spin–orbit coupling rest on a further run, with no atom moved and the spins started along c. All the others leave it out.", "The polarisation is averaged over about 0.1 eV.", "A real form can lie above another if it is made at high pressure or temperature. DFT can also misrank two forms, as r²SCAN puts rutile above anatase, and hcp Co above bcc."], "caution": "Some of these results are doubtful; see the notes after them.", "values": {"magnetic_order": "ferromagnetic", "kind_of_order_is_decided_in_this_method": false, "net_moment_μB_per_formula_unit": 1.55, "magnetisation_T": 0.021, "site_moments_μB": {"Ba2": 0.03, "Bi3": 0.14, "Bi4": 0.13}, "spin_polarisation_at_fermi_level_percent": 17, "with_spin_orbit": {"net_spin_moment_μB_per_formula_unit": 0.0}, "without_it_on_the_same_k_points": {"net_spin_moment_μB_per_formula_unit": 1.51}, "list_of_orders": [{"order": "parallel spins", "energy_meV_per_magnetic_atom": 0}, {"order": "no moments", "energy_meV_per_magnetic_atom": 18.9}]}, "structure": {"cell": {"a": 13.285, "c": 19.575}, "sites": [["Ba", "4e", 0, 0, 0.345], ["Ba", "8h", 0.168, 0.168, 0], ["Ba", "16n", 0, 0.2512, 0.1908], ["Ba", "16n", 0, 0.3301, 0.3957], ["Bi", "4d", 0, 0.5, 0.25], ["Bi", "4e", 0, 0, 0.1182], ["Bi", "8h", 0.3805, 0.3805, 0], ["Bi", "8i", 0.359, 0, 0], ["Bi", "16m", 0.2107, 0.2107, 0.32]], "relaxed_in": "r²SCAN+rVV10", "starting_structure": "a calculated one from the Materials Project"}, "ground_state": {"method": "r²SCAN+rVV10", "program": "dft", "energy_above_hull_meV_per_atom": 11}, "notes_on_the_results": {"notes": ["By their coarse meshes of k-points, the list's energies can be several meV off.", "The crystal lies 11 meV per atom above another structure of this formula, one built by analogy with a form of Ba₁₁Sb₁₀, in space group Immm.", "The magnetic order is undecided, since a rougher run with opposed spins, which are slight within the atomic spheres, ended near or below parallel spins and wasn't followed up. The values are for the lowest of the other states. DFT often gives a metal weak moments that the real one lacks, so this one's may not be real.", "No state is clearly lower than this one, of those found from five collinear starts. The list's distances and energies, per magnetic atom, are from rougher runs with fewer k-points, on the structure relaxed from parallel spins. With the two compared states relaxed and with the full k-points, the best other state lies 13.7 meV per magnetic atom higher. One rougher run, whose opposed spins are slight within the atomic spheres, ended 0.6 meV per magnetic atom above parallel spins, and isn't counted among the other states. So parallel spins may lead by less or not at all. The atoms that count as magnetic here are 2/5 of the Bi.", "Its states at the Fermi level have no value with spin–orbit coupling, since the ground state and the further runs with it and without it don't all have the same net moment, which may or may not be the coupling's doing.", "The moments vanish in a run with spin–orbit coupling, so the magnetic order that is given may exist only without it."]}}